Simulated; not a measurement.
{"formula": "Ta2Pd9Zn", "space_group": "P4/mmm", "property": "Bader charges", "method": {"name": "r²SCAN, with Bader's analysis of the density", "program": "our DFT code", "known_error": "In our tests on over 100 crystals, our DFT code's and VASP's mean charges of an element differed by 0.01 e in the median, and by about 0.3 e at most, in perchlorates, where our DFT code's match a calculation with all the electrons."}, "notes": ["Sites are numbered by element in the order of the structure's list, and are given only where an element's atoms differ by 0.05 e or more.", "A Bader charge is not an oxidation state: in a salt it's usually smaller, and in an alloy it also counts how the atoms share the space.", "Our own script averages the atoms' charges, and gives any maximum of the density on a bond between two like atoms of a non-metal or metalloid to those atoms.", "Electrons between the atoms, as in an electride, count as an atom's unless the density has a maximum there.", "The values leave out spin–orbit coupling."], "values": {"mean_charges_e": {"Ta": 1.63, "Pd": -0.42, "Zn": 0.5}, "charges_of_unlike_sites_e": {"Pd1": -0.27, "Pd2": -0.48, "Pd3": -0.49, "Pd4": -0.38}, "mean_basin_volumes_Å3": {"Ta": 12.8, "Pd": 15.8, "Zn": 11.9}}, "structure": {"cell": {"a": 3.918, "c": 11.722}, "sites": [["Ta", "2g", 0, 0, 0.3243], ["Pd", "1c", 0.5, 0.5, 0], ["Pd", "2e", 0, 0.5, 0.5], ["Pd", "2h", 0.5, 0.5, 0.3359], ["Pd", "4i", 0, 0.5, 0.1693], ["Zn", "1a", 0, 0, 0]], "relaxed_in": "r²SCAN", "starting_structure": "a calculated one from the Alexandria database"}, "ground_state": {"method": "r²SCAN", "program": "our DFT code", "energy_above_hull_meV_per_atom": 10, "magnetic_order": "none"}, "run_times": {"this_property": ["Our DFT code, r²SCAN single point with Bader charges (12 atoms, 486 k-points): 37 s on 4 vCPUs (AMD EPYC)."]}}